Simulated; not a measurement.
{"material": "amorphous Zn₇₄Hf₂₆ oxide", "family": "amorphous oxide semiconductors", "design": {"base": "Zn", "second": "Hf", "second_percent": 26, "third": null, "third_percent": 0, "fourth": null, "fourth_percent": 0}, "nominal_atomic_percent": {"Hf": 11.5, "O": 55.75, "Zn": 32.74}, "method": "One cell of this glass, which learned potentials quenched from the melt and DFT then relaxed. One cell's values scatter about the glass's. Springs kept the hot anions from pairing. So fast a quench leaves more disorder than a real glass has, and the composition may really crystallise or unmix. VASP then calculated the cells in r²SCAN+rVV10 at one k-point, without spin. A cell counts as relaxed if no force is over 0.15 eV/Å. A learned potential proposes how the ions follow a strain or a field, and directions in which it slides are pinned. That can leave one cell's modulus a fifth too high. The moduli are Voigt's averages, an upper bound. Neighbours are counted within 1.32 times the cation's usual distance to its three nearest anions, and their means are over the cations. The mean bond length averages each kind of bond's median. The formation energy is from the elements' crystals and molecules, whose runs had their own cutoff and k-meshes, with no correction. The electrons' responses are plain r²SCAN's. ε∞ is from our DFT code, by perturbation theory on a 3×3×3 mesh, with the cells as VASP had relaxed them. The ions' part of κ is VASP's, with Born charges from a finite field at one k-point. The spectrum is VASP's, of independent electrons on a 3×3×3 mesh, with the empty bands raised by HSE06's shift. Tauc's line is fitted where α is 30,000 to 200,000 per cm, and no gap is given where it ends well below the cells' lowest transitions. The index is at 633 nm, from our DFT code's ε∞, with that spectrum's dispersion.", "check_against_measurements": {"summary": "Against measurements on dense films and bulk glasses of oxides and oxynitrides, this method's mean error, and its root-mean-square error in a change, were: density 1% low and 5% (45 cases); Young's modulus 18% low and 21% (29 cases); index 1% high and 3% (34 cases); dielectric constant κ 3% low and 37% (76 cases); Tauc gap 13% low and 23% (31 cases, and 1 with no value). Over amorphous materials of all sorts, they were 1% high and 2% for 50 bond lengths, and 1% high and 13% for 53 coordination numbers. No formation energy or thermal conductivity was compared. Those cases had ε∞ from VASP's finite field at one k-point, so the index and κ with our DFT code's ε∞ haven't been compared with measurements.", "properties": {"density": {"bar": "met", "least_change_taken_as_resolved": "12%"}, "Young's modulus": {"bar": "missed, with an error in a change of 21% (23% among films), against a bar of 11% and 64% for predicting no change", "least_change_taken_as_resolved": "26%"}, "refractive index": {"bar": "missed, with an error in a change of 4.1% among films, against a bar of 3.5% and 19% for predicting no change", "least_change_taken_as_resolved": "7%"}, "dielectric constant κ": {"bar": "missed, with an error in a change of 37% (45% among films), against a bar of 15% and 90% for predicting no change", "least_change_taken_as_resolved": "57%"}, "mean bond length": {"bar": "missed, with an error in a change of 2.7% among films, against a bar of 2% and 22% for predicting no change", "least_change_taken_as_resolved": "4%"}, "mean coordination number": {"bar": "missed, with an error in a change of 13% (15% among films), against a bar of 10% and 69% for predicting no change", "least_change_taken_as_resolved": "17%"}}}, "atoms_in_the_cell": {"Hf": 11, "O": 54, "Zn": 32}, "density_g_per_cm3": 6.867, "youngs_modulus_gpa": 105.99, "mean_coordination": 4.628, "mean_bond_length_angstrom": 2.017, "formation_energy_ev_per_atom": -2.263, "static_dielectric_constant": 15.764, "refractive_index": 2.062, "bulk_modulus_gpa": 101.602, "shear_modulus_gpa": 39.962, "electronic_dielectric_constant": 4.106, "hse06_gap_between_levels_at_gamma_ev": 3.308, "failures": [], "structure_from_the_learned_potential": {"cubic_cell_side_angstrom": 10.62, "positions_angstrom": {"Hf": [[7.74, 6.118, 4.935], [2.167, 10.437, 2.092], [7.74, 0.006, 2.532], [8.547, 2.921, 4.842], [1.549, 5.223, 8.992], [2.995, 6.871, 3.847], [9.875, 9.873, 10.243], [1.794, 1.965, 9.877], [5.439, 3.795, 5.364], [0.232, 5.021, 4.327], [4.302, 9.815, 8.444]], "O": [[1.091, 3.282, 8.398], [4.244, 9.183, 10.401], [9.635, 7.974, 0.893], [2.499, 8.912, 7.817], [1.224, 9.628, 0.462], [5.264, 6.14, 0.042], [2.966, 1.259, 0.892], [1.433, 3.692, 5.261], [0.251, 0.634, 8.944], [0.415, 6.119, 7.667], [3.075, 5.91, 7.628], [2.087, 0.594, 5.989], [6.852, 9.006, 1.626], [0.324, 2.58, 0.626], [3.08, 0.888, 8.777], [9.567, 6.61, 3.702], [9.855, 1.793, 5.909], [10.438, 8.374, 8.964], [5.814, 0.365, 9.244], [1.828, 5.184, 2.764], [4.971, 4.187, 1.933], [4.274, 7.33, 2.355], [9.196, 0.385, 1.155], [4.191, 3.33, 6.842], [5.48, 8.084, 8.054], [6.832, 6.983, 3.316], [9.034, 9.447, 3.616], [7.055, 4.27, 4.011], [3.74, 10.123, 3.285], [8.112, 1.853, 3.216], [6.092, 1.215, 1.59], [2.079, 6.823, 10.479], [7.753, 10.352, 6.899], [4.379, 2.54, 4.117], [8.535, 2.482, 8.885], [0.065, 8.931, 6.109], [10.067, 3.491, 3.335], [5.144, 3.015, 9.631], [2.519, 3.932, 10.418], [10.542, 5.181, 10.368], [8.181, 7.712, 6.09], [6.851, 2.399, 5.88], [9.193, 4.752, 5.573], [6.136, 5.637, 6.137], [6.308, 10.303, 4.049], [3.926, 5.231, 4.612], [7.721, 4.014, 0.634], [4.673, 0.029, 6.586], [8.069, 6.799, 8.693], [1.35, 6.636, 5.05], [1.624, 8.36, 2.915], [0.977, 0.901, 3.17], [8.028, 9.638, 9.511], [3.807, 7.98, 5.299]], "Zn": [[8.88, 9.629, 5.545], [1.721, 8.487, 9.499], [4.702, 6.828, 6.723], [1.797, 7.365, 6.802], [5.792, 5.925, 2.073], [4.814, 1.432, 0.056], [6.285, 9.6, 10.569], [2.745, 4.496, 6.317], [10.132, 2.307, 7.732], [5.515, 8.68, 3.161], [3.439, 3.923, 3.122], [6.754, 3.162, 2.085], [3.403, 9.917, 5.252], [1.011, 1.805, 4.931], [0.948, 10.252, 7.277], [3.878, 7.444, 0.432], [4.966, 1.027, 3.182], [9.433, 6.742, 9.996], [3.451, 1.638, 6.961], [6.935, 3.291, 9.633], [10.12, 1.831, 2.247], [9.705, 7.42, 7.309], [4.392, 4.373, 0.061], [0.879, 7.596, 1.294], [6.353, 0.508, 5.813], [6.353, 6.609, 9.284], [9.391, 3.523, 10.509], [0.104, 8.252, 4.229], [7.633, 0.778, 8.544], [1.102, 4.355, 1.205], [8.468, 7.769, 2.428], [7.394, 8.595, 7.788]]}}, "structure_relaxed_by_dft": {"cubic_cell_side_angstrom": 10.596, "positions_angstrom": {"Hf": [[7.721, 6.115, 4.932], [2.183, 10.396, 2.081], [7.725, 10.595, 2.527], [8.528, 2.916, 4.835], [1.55, 5.215, 8.968], [2.991, 6.853, 3.83], [9.841, 9.848, 10.214], [1.787, 1.966, 9.858], [5.424, 3.798, 5.361], [0.225, 5.017, 4.312], [4.289, 9.788, 8.428]], "O": [[1.111, 3.27, 8.358], [4.217, 9.178, 10.399], [9.611, 7.963, 0.894], [2.5, 8.889, 7.792], [1.213, 9.617, 0.458], [5.271, 6.118, 0.043], [2.96, 1.267, 0.894], [1.43, 3.682, 5.236], [0.24, 0.636, 8.917], [0.398, 6.077, 7.634], [3.067, 5.902, 7.631], [2.102, 0.593, 5.975], [6.838, 8.977, 1.631], [0.319, 2.565, 0.62], [3.061, 0.87, 8.764], [9.54, 6.596, 3.689], [9.836, 1.771, 5.88], [10.414, 8.347, 8.941], [5.793, 0.37, 9.219], [1.819, 5.177, 2.753], [4.965, 4.162, 1.945], [4.26, 7.295, 2.338], [9.173, 0.389, 1.145], [4.188, 3.332, 6.842], [5.469, 8.062, 8.051], [6.798, 6.976, 3.328], [9.038, 9.441, 3.613], [7.038, 4.268, 4.001], [3.763, 10.072, 3.259], [8.082, 1.849, 3.21], [6.086, 1.198, 1.575], [2.066, 6.799, 10.449], [7.759, 10.347, 6.901], [4.352, 2.519, 4.129], [8.513, 2.495, 8.857], [0.086, 8.907, 6.095], [10.034, 3.489, 3.312], [5.109, 3.02, 9.58], [2.509, 3.926, 10.394], [10.512, 5.163, 10.341], [8.16, 7.716, 6.07], [6.845, 2.41, 5.887], [9.168, 4.743, 5.559], [6.125, 5.624, 6.142], [6.311, 10.289, 4.055], [3.914, 5.212, 4.608], [7.686, 4.01, 0.62], [4.672, 0.019, 6.58], [8.053, 6.759, 8.655], [1.349, 6.62, 5.038], [1.63, 8.335, 2.899], [0.998, 0.887, 3.162], [7.996, 9.603, 9.497], [3.83, 7.964, 5.268]], "Zn": [[8.884, 9.646, 5.544], [1.721, 8.481, 9.483], [4.681, 6.825, 6.71], [1.761, 7.357, 6.789], [5.779, 5.908, 2.071], [4.804, 1.443, 0.057], [6.255, 9.584, 10.559], [2.732, 4.487, 6.308], [10.113, 2.301, 7.708], [5.487, 8.661, 3.171], [3.419, 3.897, 3.122], [6.752, 3.153, 2.092], [3.406, 9.896, 5.233], [1.028, 1.796, 4.914], [0.957, 10.239, 7.262], [3.872, 7.416, 0.417], [4.971, 1.026, 3.178], [9.406, 6.727, 9.972], [3.461, 1.637, 6.964], [6.9, 3.308, 9.582], [10.107, 1.815, 2.246], [9.668, 7.385, 7.296], [4.377, 4.362, 0.078], [0.868, 7.557, 1.289], [6.351, 0.516, 5.82], [6.324, 6.568, 9.221], [9.36, 3.503, 10.487], [0.098, 8.255, 4.206], [7.607, 0.793, 8.546], [1.085, 4.353, 1.196], [8.429, 7.744, 2.415], [7.378, 8.583, 7.768]]}}, "run_times": ["melt and quench on the learned potential PET-MAD-S 1.6 (99 atoms): 2,314 s on 16 vCPUs (AMD EPYC).", "r²SCAN response to a field in our DFT code, 4 runs (97 to 102 atoms): 28 to 47 s each on one H100."]}